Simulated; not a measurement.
{"formula": "PbDyAgCl6", "space_group": "P-31c", "property": "relaxed structure and formation energy", "method": {"name": "r²SCAN+rVV10", "program": "Our DFT code, and our DFT code for spin–orbit coupling"}, "notes": ["A learned potential took the relaxation's first steps, and DFT finished it. No distortion of lower symmetry was looked for, except any that an order of spins or orbitals brings, so the crystal may be unstable against one.", "The values with spin–orbit coupling rest on a further run, with no atom moved. All the others leave it out. In our tests on four compounds of Pb, formation energies lay 0.12 eV per atom below measured enthalpies on average without the coupling, and 0.03 below with it.", "The hull is built from a list of measured and predicted phases of these elements, in the same method. Most of those were relaxed by a learned potential and then loosely by DFT, which in a few left the potential's cell as it was.", "Our list of phases has no other structure of this formula, so none was compared.", "Dy is calculated as trivalent, with its 4f electrons held in the core, so their moment and levels are left out. Its PAW file is pslibrary's, regenerated with an added f projector that was set by agreement with VASP.", "r²SCAN+rVV10 puts Cu's and Ag's filled d levels too high, so such a compound's gap is typically 1 to 2 eV too narrow, and can close.", "With spin–orbit coupling a gap in r²SCAN+rVV10 is usually too narrow, so it needn't be nearer the real one than the gap without."], "values": {"formation_energy_eV_per_atom": -1.804, "energy_above_hull_meV_per_atom": 39, "band_gap_eV": 3.53, "gap_is_direct": false, "least_direct_gap_eV": 3.64, "density_g_per_cm3": 4.57, "volume_Å3_per_atom": 27.9, "magnetic_order_without_4f_moments": "none", "formation_energy_with_spin_orbit_eV_per_atom": -1.767, "band_gap_with_spin_orbit_eV": 2.77, "least_direct_gap_with_spin_orbit_eV": 2.77, "dimensions_of_bonding": 3, "is_polar": false, "nearest_neighbours_Å": {"Dy–Cl": 2.64, "Ag–Cl": 2.73, "Pb–Cl": 2.88}, "neighbours": {"Ag": "6 Cl at 2.73 Å [AgCl₆ octahedron, angles 84 to 93°]", "Pb": "6 Cl at 2.88 Å [PbCl₆ octahedron]", "Dy": "6 Cl at 2.64 Å [DyCl₆ octahedron]", "Cl": "1 Dy at 2.64 Å, 1 Ag at 2.73 Å and 1 Pb at 2.88 Å"}, "shortest_distances_of_other_pairs_Å": {"Ag–Dy": 3.93}, "lowest_mixture_of_other_formulas": [{"formula": "DyCl3", "space_group": "Cmcm", "share_of_atoms": 0.444, "formation_energy_eV_per_atom": -2.713, "structure_is_from": "the Materials Project"}, {"formula": "PbCl2", "space_group": "Pnma", "share_of_atoms": 0.333, "formation_energy_eV_per_atom": -1.464, "structure_is_from": "the Materials Project"}, {"formula": "AgCl", "space_group": "Fm-3m", "share_of_atoms": 0.222, "formation_energy_eV_per_atom": -0.673, "structure_is_from": "the Materials Project"}], "energy_above_that_mixture_meV_per_atom": 39}, "structure": {"cell": {"a": 6.807, "c": 12.516}, "sites": [["Ag", "2c", "1/3", "2/3", 0.25], ["Pb", "2b", 0, 0, 0], ["Dy", "2d", "2/3", "1/3", 0.25], ["Cl", "12i", 0.0102, 0.357, 0.6284]], "relaxed_in": "r²SCAN+rVV10", "before_relaxation": {"source": "a calculated one from the Alexandria database", "space_group": "P-31c", "cell": {"a": 6.913, "c": 12.767}, "sites": [["Ag", "2c", "1/3", "2/3", 0.25], ["Pb", "2b", 0, 0, 0], ["Dy", "2d", "2/3", "1/3", 0.25], ["Cl", "12i", 0.0142, 0.3554, 0.6306]]}}, "notes_on_the_results": {"notes": ["Through its 6 Cl, Ag shares edges with 3 Dy, and corners with 6 Pb. Through its 6 Cl, Pb shares corners with 6 Ag and 6 Dy. Through its 6 Cl, Dy shares edges with 3 Ag, and corners with 6 Pb.", "The formation energy is relative to fcc Ag, fcc Pb, hcp Dy (with weak ferromagnetic 5d moments in r²SCAN+rVV10; another order or stacking of that metal may lie slightly lower) and Cl₂ molecules.", "Formation energies here have false steps from one lanthanide to the next. The energy above the hull mostly cancels these steps. These calculations overstate the lanthanides' contraction. In our r²SCAN tests against measured cells, insulators' volumes were typically 2% too large with Pr or Nd and 1 to 2% too small with Dy to Tm, against 0.5% too large with Y, La or Lu.", "No moments survive from a start with parallel spins.", "The band gap is indirect, from a point near k = (0.33, 0.33, 0.44) to M. The least direct gap lies at M. Here k is in the reciprocal axes of the conventional cell.", "The earlier builds can't add it with PAW files that hold 4f electrons in the core. The two runs' gaps are 2.77 eV with the coupling and 3.53 eV without it, and the gap that is given adds that change to the ground state's own."], "on_the_method": {"known_error": "On compounds with a large volume per atom in our tests, it missed measured formation enthalpies by 0.06 eV per atom and volumes by 1.7% on average. Its competing phases and elements may have used any of our builds. Put on one zero, their energies agreed within 0.13 meV per atom in nine of ten, but about one magnetic run in fifty ended in another state."}}, "run_times": {"relaxation_and_ground_state": ["The learned potential PET-OMat, first guess at the structure, which DFT may not use (18 atoms): 11 s on 4 vCPUs (AMD EPYC).", "Our DFT code, r²SCAN+rVV10 single point, 2 runs (18 atoms): 21 s (75 k-points) and 38 s (32 k-points, spin-polarised) on 4 vCPUs (Intel Xeon).", "Our DFT code, r²SCAN+rVV10 relaxation (18 atoms, 32 k-points, 5 steps): 14 s on 16 vCPUs (Intel Xeon).", "Our DFT code, r²SCAN+rVV10 single point with band energies, 3 runs (18 atoms, 32 k-points): from 5 s (bands at 21 k-points) to 8 s (bands at 13 k-points) on 16 vCPUs, summing to 19 s.", "Our DFT code, r²SCAN+rVV10 single point with band energies (18 atoms, 32 k-points, bands at 6 k-points): 30 s on 4 vCPUs (Intel Xeon).", "Our DFT code, r²SCAN+rVV10 single point with band energies (18 atoms, 18 k-points, bands at 9 k-points): 30 s on 4 vCPUs (Intel Xeon).", "Our DFT code, r²SCAN+rVV10+SOC single point with band energies (18 atoms, 18 k-points, bands at 9 k-points, with a search for the band edges over many further k-points): 74 s on 4 vCPUs (AMD EPYC).", "Together these used 22 vCPU-minutes."]}}